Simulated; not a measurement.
{"formula": "TlCuThSe3", "space_group": "Cmcm", "property": "point defect", "of": {"defect": "Sm on Th's site"}, "method": {"name": "HSE06 supercell at one k-point, with the atoms held where r²SCAN+rVV10 left them after a search in PBEsol, and corrected for its size, with the 4f electrons of Sm held in the core, as many as Sm³⁺ has", "program": "VASP 6.6.1, with our DFT code for the band gap and the permittivities, and pydefect 0.10.1 for the correction", "known_error": "This sort of defect wasn't checked systematically, but donors' levels deeper than 0.1 eV were 0.3 eV from measured ones on average, and anion vacancies' 0.5 eV; any level at which the 4f shell of Sm gains or loses an electron is missing, and so is any charge that needs one."}, "notes": ["Charges from +1 to −1 were calculated, in a supercell of 48 atoms whose images lie 9.5 Å apart. There, at one mean-value k-point, away from Γ, VASP relaxed eight defect structures with PBEsol, and then, with r²SCAN+rVV10, the best at each charge that the defect held. A relaxation stops, often at its first step in the second functional, once it is predicted to gain under 4 meV more in the first or 8 meV in the second, and that gain is counted. One that runs out of steps may have up to 50 meV left. The size correction (after Kumagai and Oba) uses a static permittivity of 15 to 21 by axis.", "Only the nearest neighbours are listed, so longer bonds may be left out.", "The remaining notes are on the crystal's structure and ground state.", "r²SCAN+rVV10 puts Cu's and Ag's filled d levels too high, so such a compound's gap is typically 0.6 to 1.1 eV too narrow, and can close."], "caution": "Some of these results are doubtful; see the notes after them.", "structure": {"cell": {"a": 4.173, "b": 14.232, "c": 10.887}, "sites": [["Tl", "4c", 0, 0.2518, 0.25], ["Cu", "4c", 0, 0.5343, 0.25], ["Th", "4a", 0, 0, 0], ["Se", "4c", 0, 0.9328, 0.25], ["Se", "8f", 0, 0.367, 0.5664]], "relaxed_in": "r²SCAN+rVV10", "starting_structure": "a measured one from the Crystallography Open Database"}, "values": {"host_band_gap_eV": 2.26, "stable_charges": [0, -1], "transition_levels": [{"charges": "0/-1", "above_valence_band_eV": null, "below_conduction_band_eV": null}]}, "ground_state": {"method": "r²SCAN+rVV10", "program": "our DFT code", "energy_above_hull_meV_per_atom": 0, "magnetic_order": "none"}, "notes_on_the_results": {"notes": ["VASP then ran HSE06 on two of the defect's structures and on the perfect cell, with the atoms held. Those are the states that were stable in r²SCAN or might become so, and the hybrid hasn't tested any other charge. The valence-band top is the perfect cell's highest level, moved by r²SCAN's step from its k-point to the true top, and the gap of 2.3 eV is HSE06's by our DFT code. These values leave out spin–orbit coupling, which narrows the ground state's gap by 0.02 eV.", "A carrier is widely spread in the hybrid. In so small a cell its exchange with itself and the size correction then make its level too deep, so that isn't settled. In our tests such acceptors came out 0.15 to 0.35 eV deeper than measured.", "As the Fermi level rises through the gap, the defect's charge goes from 0 to −1. (0/−1) isn't settled, and came out 0.21 eV above the valence-band top and 2.05 eV below the conduction-band bottom. No positive state was found to be stable in the gap.", "Counting from the valence-band top, the study from r²SCAN+rVV10's energies, in the same gap, has (0/−1) shallow, about 0.028 eV from the valence-band top by a hydrogen-like model.", "At a charge of −1, it has 6 Se at 2.89 to 2.92 Å and 4 Cu at 3.45 to 3.48 Å, where Th had 6 Se at 2.90 Å and 4 Cu at 3.46 Å. At a charge of 0, with one unpaired electron, it has 6 Se at 2.88 to 2.92 Å and 4 Cu at 3.45 to 3.48 Å, where Th had 6 Se at 2.90 Å and 4 Cu at 3.46 Å.", "At a charge of 0 a carrier has a wide orbital, which in so small a cell gains up to 0.10 eV too much by exchange with itself, so it may be bound that much less.", "The 4f electrons of Sm are held in the core, so any band edge, level or trapping that they would bring is left out. Much of the conduction-band bottom lies on Th, whose 5f levels r²SCAN+rVV10 misplaces, so the defect's levels are less sure than usual."]}, "run_times": {"this_property": ["Our DFT code, r²SCAN single point, 2 runs (12 atoms): 15 s (48 k-points) and 26 s (144 k-points) on 4 vCPUs (AMD EPYC).", "Our DFT code, r²SCAN single point with band energies (12 atoms, 48 k-points, bands at 52 k-points): 11 s on 16 vCPUs (AMD EPYC).", "Our DFT code, r²SCAN single point with band energies (12 atoms, 48 k-points, bands at 16 k-points): 23 s on 4 vCPUs (AMD EPYC).", "Our DFT code, HSE06 single point with band energies (12 atoms, 48 k-points, bands at 2 k-points): 3.6 min on 16 vCPUs (Intel Xeon).", "Our DFT code, r²SCAN single point with band energies (12 atoms, 81 k-points, bands at 4 k-points): 17 s on 4 vCPUs (Intel Xeon).", "Our DFT code, r²SCAN DFPT Γ-point phonons, permittivity and Born charges with their ground state (12 atoms, 81 k-points, further k-points of its own for the field's response): 50 s on 16 vCPUs (AMD EPYC).", "pydefect, finite-size charge corrections, 9 runs: 1 to 3 s each on 4 vCPUs, summing to 14 s.", "Its runs, timed or not, include those on the perfect crystal, and the semilocal search for the defect's structures."]}}